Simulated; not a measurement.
{"material": "Cu(111) on Mo₂C(110) (ζ-Fe₂N structure)", "family": "metal films on conducting carbides and nitrides", "design": {"metal": "Cu(111)", "substrate": "Mo2C(110)"}, "interface": "Cu(111) on Mo₂C(110) (ζ-Fe₂N structure)", "metal_structure": "fcc", "model": "A clean film on a clean face, at 0 K. It is strained to a common cell with at least six of its atoms to a layer, and never to a smaller one or a multiple of that, even where the two lattices match, so it usually meets the face at many different sites. The work of adhesion is the work to part them, or twice the metal's surface energy if that is less. The contact angle follows from it by the Young–Dupré equation.", "method": "r²SCAN+rVV10 with PAW at 450 eV, in the DFT code. The learned potential PET-MAD searched for the face's reconstruction and the film's placing, and DFT relaxed the lowest that it found, with the ceramic's lower half held and the film's outer layers rigid. There is no dipole correction. Each material's crystal and surface energy, and an insulator's band edges, were calculated once beforehand, and aren't among this design's timed runs.", "check_against_measurements": {"summary": "The work of adhesion was compared with published wetting, mostly read at second hand (Samsonov 1980, Xiao 1996, Nicholas 1998, Frage 2002, and others). Nearly all is of liquid drops, whose works were divided by 0.78, the median ratio of the liquids' measured tensions to the calculated surface energies. Only six pairs on these crystals were scored, too few for a verdict. Changes between Ag, Cu, Co and Ni on TiN were 0.89 J/m² off, against 1.68 for predicting none. The one change of substrate was 2.7 J/m² off, against a single doubtful angle for Co on ZrN, so the least change is supported only for a change of metal. On TiN and TiC, Ag, Cu, Co and Sn came out 0.5 to 1.2 J/m² too high. Pairs that reacted in the laboratory or were disputed were left out, though some are allowed here, such as Co on TiC. The angle was not scored, and the height is unchecked. Those six are all on the rock salt structure. Two that were found later, Cu on Mo₂C and Ag on Ti₂SnC, were missed by 0.1 and 0.2 J/m². The second was calculated to wet fully, so its value is just twice silver's surface energy. The other structures are unchecked, as are films of Sb, Bi and compounds.", "properties": {"work of adhesion": {"bar": "missed, with an error in a change of 1.30 J/m² where at most 0.45 was allowed, on 4 independent changes where 8 were needed", "least_change_taken_as_resolved": "1.5 J/m²"}}}, "work_of_adhesion_J_per_m2": 3.31, "work_to_part_J_per_m2": 3.31, "work_to_part_before_sides_relax_J_per_m2": 4.44, "work_to_part_by_PET_MAD_J_per_m2": 2.66, "given_back_as_sides_relax_J_per_m2": {"film": 0.84, "ceramic": 0.29}, "contact_angle_degrees": 38, "metal_surface_energy_J_per_m2": 1.85, "ceramic_surface_energy_mean_of_both_faces_J_per_m2": 3.33, "first_layer_above_highest_ceramic_atom_angstrom": 1.76, "first_layer_to_nearest_ceramic_atom": {"Cu–Mo": {"least_angstrom": 2.36, "mean_angstrom": 2.62, "film_atoms": 14, "film_atoms_near_the_least": 9, "near_means_within_angstrom": 0.35}, "Cu–C": {"least_angstrom": 2.09, "mean_angstrom": 3.06, "film_atoms": 14, "film_atoms_near_the_least": 4, "near_means_within_angstrom": 0.35}}, "in_the_top_angstrom_of_a_cell_of_the_bare_face": "4 Mo and 2 C", "area_angstrom2": 79.7, "film_principal_strains": [0.0638, -0.0257], "angle_as_laid_between_film_shortest_in_plane_bond_and_face_shortest_repeat_degrees": 0.0, "k_mesh": [5, 2, 1], "crystals": ["Mo₂C is indexed in Pbcn, with a = 4.718 Å, b = 6.040 Å, c = 5.197 Å, as DFT relaxed it. It started from the Materials Project's entry mp-1552, which PET-MAD relaxed first."], "structure_relaxed_by_PET_MAD": {"cell_angstrom": [[0.0, 5.197, 0.0], [-15.329, 0.0, 0.0], [0.0, 0.0, 29.012]], "elements": ["Mo", "Mo", "Mo", "Mo", "Mo", "Mo", "Mo", "Mo", "C", "C", "C", "C", "C", "C", "C", "C", "Mo", "Mo", "Mo", "Mo", "Mo", "Mo", "Mo", "Mo", "Mo", "Mo", "Mo", "Mo", "Mo", "Mo", "Mo", "Mo", "C", "C", "C", "C", "C", "C", "C", "C", "Mo", "Mo", "Mo", "Mo", "Mo", "Mo", "Mo", "Mo", "Mo", "Mo", "Mo", "Mo", "Mo", "Mo", "Mo", "Mo", "C", "C", "C", "C", "C", "C", "C", "C", "Mo", "Mo", "Mo", "Mo", "Mo", "Mo", "Mo", "Mo", "Cu", "Cu", "Cu", "Cu", "Cu", "Cu", "Cu", "Cu", "Cu", "Cu", "Cu", "Cu", "Cu", "Cu", "Cu", "Cu", "Cu", "Cu", "Cu", "Cu", "Cu", "Cu", "Cu", "Cu", "Cu", "Cu", "Cu", "Cu", "Cu", "Cu", "Cu", "Cu", "Cu", "Cu", "Cu", "Cu", "Cu", "Cu", "Cu", "Cu", "Cu", "Cu", "Cu", "Cu", "Cu", "Cu", "Cu", "Cu", "Cu", "Cu", "Cu", "Cu", "Cu", "Cu", "Cu", "Cu"], "positions_angstrom": [[-3.366, 2.209, 5.5], [-11.03, 2.209, 5.5], [-7.199, 0.388, 5.5], [-14.864, 0.388, 5.5], [-0.824, 3.112, 6.356], [-8.489, 3.112, 6.356], [-4.656, 4.683, 6.356], [-12.32, 4.683, 6.356], [-2.696, 4.009, 5.951], [-10.36, 4.009, 5.951], [-6.528, 3.788, 5.952], [-14.193, 3.788, 5.952], [-0.053, 1.306, 7.166], [-7.717, 1.306, 7.166], [-3.885, 1.293, 7.166], [-11.549, 1.293, 7.166], [-1.97, 0.374, 7.127], [-9.634, 0.374, 7.127], [-5.802, 2.224, 7.127], [-13.467, 2.224, 7.127], [-6.932, 4.766, 8.102], [-14.597, 4.766, 8.102], [-3.101, 3.03, 8.102], [-10.766, 3.03, 8.102], [-0.57, 2.206, 8.992], [-8.235, 2.206, 8.992], [-4.404, 0.393, 8.992], [-12.068, 0.393, 8.992], [-5.556, 3.013, 9.909], [-13.221, 3.013, 9.909], [-1.724, 4.783, 9.909], [-9.388, 4.783, 9.909], [-7.485, 3.898, 9.95], [-15.149, 3.898, 9.95], [-3.652, 3.898, 9.95], [-11.317, 3.898, 9.95], [-4.813, 1.299, 10.861], [-12.484, 1.3, 10.853], [-0.987, 1.296, 10.868], [-8.643, 1.296, 10.853], [-6.734, 0.404, 10.908], [-14.41, 0.405, 10.898], [-2.908, 2.196, 10.906], [-10.568, 2.186, 10.891], [-4.052, 4.807, 11.828], [-11.718, 4.808, 11.801], [-0.221, 2.99, 11.82], [-7.877, 2.982, 11.806], [-5.293, 2.175, 12.726], [-13.006, 2.156, 12.711], [-1.507, 0.453, 12.746], [-9.144, 0.421, 12.718], [-6.47, 4.799, 13.676], [-14.104, 4.803, 13.665], [-2.622, 3.014, 13.68], [-10.289, 2.935, 13.637], [-4.521, 3.958, 13.678], [-12.197, 3.896, 13.613], [-0.693, 3.875, 13.643], [-8.38, 3.874, 13.646], [-1.913, 1.431, 14.754], [-9.565, 1.381, 14.788], [-5.758, 1.208, 14.717], [-13.395, 1.196, 14.732], [-15.252, 2.158, 14.661], [-7.627, 2.116, 14.526], [-3.778, 0.488, 14.71], [-11.425, 0.43, 14.558], [-1.054, 4.907, 15.365], [-8.932, 4.781, 15.398], [-5.046, 2.966, 15.378], [-12.523, 2.894, 15.352], [-9.115, 2.17, 16.869], [-8.708, 4.964, 17.768], [-11.012, 3.874, 17.213], [-13.431, 2.554, 17.609], [-11.299, 6.331, 17.317], [-13.544, 5.28, 16.489], [-15.513, 3.799, 17.433], [-17.681, 2.61, 16.452], [-15.579, 6.471, 17.402], [-17.797, 5.238, 17.456], [-19.94, 4.235, 17.478], [-6.932, 3.21, 17.225], [-19.781, 6.791, 17.481], [-6.509, 5.665, 16.504], [-7.581, 1.636, 19.172], [-7.427, 4.22, 19.515], [-9.7, 3.266, 19.302], [-11.919, 2.224, 19.444], [-9.884, 5.954, 19.476], [-11.998, 4.772, 19.325], [-14.17, 3.689, 19.522], [-16.331, 2.51, 19.409], [-14.103, 6.216, 19.404], [-16.31, 5.113, 19.422], [-18.484, 3.914, 19.434], [-20.712, 2.83, 19.396], [-18.464, 6.553, 19.472], [-20.7, 5.488, 19.422], [-6.078, 1.559, 21.456], [-6.078, 4.158, 21.456], [-8.268, 3.044, 21.456], [-10.458, 1.93, 21.456], [-8.268, 5.643, 21.456], [-10.458, 4.529, 21.456], [-12.647, 3.415, 21.456], [-14.837, 2.302, 21.456], [-12.647, 6.014, 21.456], [-14.837, 4.9, 21.456], [-17.027, 3.786, 21.456], [-19.217, 2.673, 21.456], [-17.027, 6.385, 21.456], [-19.217, 5.272, 21.456], [-8.998, 1.806, 23.512], [-8.998, 4.405, 23.512], [-11.187, 3.292, 23.512], [-13.377, 2.178, 23.512], [-11.187, 5.89, 23.512], [-13.377, 4.776, 23.512], [-15.567, 3.663, 23.512], [-17.757, 2.549, 23.512], [-15.567, 6.262, 23.512], [-17.757, 5.148, 23.512], [-19.947, 4.034, 23.512], [-6.808, 2.92, 23.512], [-19.947, 6.633, 23.512], [-6.808, 5.519, 23.512]]}, "structure_relaxed_by_DFT": {"cell_angstrom": [[0.0, 5.197, 0.0], [-15.329, 0.0, 0.0], [0.0, 0.0, 29.012]], "elements": ["Mo", "Mo", "Mo", "Mo", "Mo", "Mo", "Mo", "Mo", "C", "C", "C", "C", "C", "C", "C", "C", "Mo", "Mo", "Mo", "Mo", "Mo", "Mo", "Mo", "Mo", "Mo", "Mo", "Mo", "Mo", "Mo", "Mo", "Mo", "Mo", "C", "C", "C", "C", "C", "C", "C", "C", "Mo", "Mo", "Mo", "Mo", "Mo", "Mo", "Mo", "Mo", "Mo", "Mo", "Mo", "Mo", "Mo", "Mo", "Mo", "Mo", "C", "C", "C", "C", "C", "C", "C", "C", "Mo", "Mo", "Mo", "Mo", "Mo", "Mo", "Mo", "Mo", "Cu", "Cu", "Cu", "Cu", "Cu", "Cu", "Cu", "Cu", "Cu", "Cu", "Cu", "Cu", "Cu", "Cu", "Cu", "Cu", "Cu", "Cu", "Cu", "Cu", "Cu", "Cu", "Cu", "Cu", "Cu", "Cu", "Cu", "Cu", "Cu", "Cu", "Cu", "Cu", "Cu", "Cu", "Cu", "Cu", "Cu", "Cu", "Cu", "Cu", "Cu", "Cu", "Cu", "Cu", "Cu", "Cu", "Cu", "Cu", "Cu", "Cu", "Cu", "Cu", "Cu", "Cu", "Cu", "Cu"], "positions_angstrom": [[-3.366, 2.209, 5.5], [-11.03, 2.209, 5.5], [-7.199, 0.388, 5.5], [-14.864, 0.388, 5.5], [-0.824, 3.112, 6.356], [-8.489, 3.112, 6.356], [-4.656, 4.683, 6.356], [-12.32, 4.683, 6.356], [-2.696, 4.009, 5.951], [-10.36, 4.009, 5.951], [-6.528, 3.788, 5.952], [-14.193, 3.788, 5.952], [-0.053, 1.306, 7.166], [-7.717, 1.306, 7.166], [-3.885, 1.293, 7.166], [-11.549, 1.293, 7.166], [-1.97, 0.374, 7.127], [-9.634, 0.374, 7.127], [-5.802, 2.224, 7.127], [-13.467, 2.224, 7.127], [-6.932, 4.766, 8.102], [-14.597, 4.766, 8.102], [-3.101, 3.03, 8.102], [-10.766, 3.03, 8.102], [-0.57, 2.206, 8.992], [-8.235, 2.206, 8.992], [-4.404, 0.393, 8.992], [-12.068, 0.393, 8.992], [-5.556, 3.013, 9.909], [-13.221, 3.013, 9.909], [-1.724, 4.783, 9.909], [-9.388, 4.783, 9.909], [-7.485, 3.898, 9.95], [-15.149, 3.898, 9.95], [-3.652, 3.898, 9.95], [-11.317, 3.898, 9.95], [-4.805, 1.291, 10.874], [-12.477, 1.287, 10.867], [-0.98, 1.306, 10.879], [-8.639, 1.304, 10.862], [-6.738, 0.416, 10.888], [-14.414, 0.421, 10.883], [-2.914, 2.181, 10.891], [-10.576, 2.175, 10.884], [-4.054, 4.789, 11.823], [-11.716, 4.788, 11.801], [-0.222, 3.005, 11.815], [-7.886, 2.998, 11.803], [-5.339, 2.202, 12.701], [-13.02, 2.184, 12.694], [-1.53, 0.422, 12.717], [-9.17, 0.39, 12.695], [-6.518, 4.807, 13.632], [-14.153, 4.812, 13.642], [-2.672, 2.998, 13.654], [-10.339, 2.92, 13.612], [-4.568, 3.969, 13.682], [-12.236, 3.917, 13.626], [-0.744, 3.859, 13.65], [-8.432, 3.857, 13.639], [-1.967, 1.366, 14.66], [-9.603, 1.313, 14.687], [-5.805, 1.258, 14.636], [-13.443, 1.246, 14.653], [-15.329, 2.154, 14.667], [-7.691, 2.134, 14.551], [-3.856, 0.478, 14.746], [-11.492, 0.435, 14.589], [-1.086, 4.897, 15.359], [-8.915, 4.77, 15.397], [-5.069, 2.972, 15.37], [-12.583, 2.917, 15.354], [-9.153, 2.22, 16.883], [-8.67, 5.052, 17.732], [-11.0, 3.947, 17.134], [-13.451, 2.561, 17.588], [-11.352, 6.388, 17.264], [-13.578, 5.275, 16.478], [-15.536, 3.788, 17.397], [-17.7, 2.626, 16.446], [-15.602, 6.476, 17.349], [-17.822, 5.262, 17.42], [-19.957, 4.252, 17.437], [-6.956, 3.208, 17.193], [-19.805, 6.797, 17.434], [-6.492, 5.627, 16.424], [-7.594, 1.682, 19.205], [-7.433, 4.252, 19.462], [-9.706, 3.317, 19.244], [-11.926, 2.255, 19.403], [-9.898, 5.989, 19.412], [-12.004, 4.799, 19.267], [-14.175, 3.717, 19.466], [-16.334, 2.519, 19.358], [-14.115, 6.239, 19.357], [-16.318, 5.127, 19.369], [-18.49, 3.931, 19.376], [-20.714, 2.851, 19.343], [-18.474, 6.573, 19.413], [-20.703, 5.507, 19.372], [-6.087, 1.578, 21.385], [-6.087, 4.176, 21.385], [-8.277, 3.063, 21.385], [-10.467, 1.949, 21.385], [-8.277, 5.661, 21.385], [-10.467, 4.548, 21.385], [-12.656, 3.434, 21.385], [-14.846, 2.32, 21.385], [-12.656, 6.033, 21.385], [-14.846, 4.919, 21.385], [-17.036, 3.805, 21.385], [-19.226, 2.692, 21.385], [-17.036, 6.404, 21.385], [-19.226, 5.29, 21.385], [-9.007, 1.825, 23.441], [-9.007, 4.424, 23.441], [-11.197, 3.31, 23.441], [-13.386, 2.196, 23.441], [-11.197, 5.909, 23.441], [-13.386, 4.795, 23.441], [-15.576, 3.682, 23.441], [-17.766, 2.568, 23.441], [-15.576, 6.28, 23.441], [-17.766, 5.166, 23.441], [-19.956, 4.053, 23.441], [-6.817, 2.939, 23.441], [-19.956, 6.652, 23.441], [-6.817, 5.538, 23.441]]}, "run_times": ["search of a film's placings with PET-MAD (128 atoms): 189 s on 16 vCPUs (AMD EPYC).", "r²SCAN+rVV10 relaxation of a slab, 5 runs (56 to 128 atoms): 65 to 932 s each on 16 vCPUs (AMD EPYC)."]}